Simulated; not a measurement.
{"material": "amorphous SiO₂/largely crystalline HfO₂ with an oxide layer of 75% Al and 25% Zr", "family": "dipole layers between amorphous silica and largely crystalline hafnia", "design": {"dopant": "Al", "codopant": "Zr", "share": 25}, "added_cations_1e14_per_cm2": {"Al": 5.44, "Zr": 1.81}, "method": "Learned potentials made this structure. NEP89 quenched the two films, and PET-MAD relaxed them, and then, with every mass set to 25 u, melted the middle of the stack at 5000 K, held it at 3200 K for 4.5 ps, cooled it to 1400 K in 9 ps and then to 100 K, and relaxed it. r²SCAN at 500 eV (PAW, Γ point, dipole correction) then relaxed it for up to 12 steps, towards 0.12 eV/Å. Atoms tagged 0 stayed where the potentials put them, and those tagged 2 moved as one body. The undoped stacks' and crystalline oxides' values were calculated beforehand in the DFT code, with the same PAW files. A threshold shift is the vacuum step of a blank, which is the same stack with a layer of HfO₂, less this stack's.", "check_against_measurements": "This method missed its check: for six elements, differences between mean shifts were 0.32 V off, where 0.25 was allowed and predicting no change gives 0.44. That supports a large change's direction, and not its size. The other quantities are unchecked. Measured with Al alone, in other stacks: +40 mV for each 10¹⁴/cm² (Suarez-Segovia et al., IEEE Electron Device Letters), and +0.12 V for 0.56 nm of its oxide (Zheng et al., IEEE Transactions on Electron Devices, 2022). No measured shift was compared for Zr.", "limits": "There is no silicon channel, gate metal or fixed charge, and the layer was put at the interface by hand. The potentials have no explicit long-range electrostatics. PET-MAD's energies favour large dipoles more than r²SCAN's do, so it probably exaggerates differences between layers. The slab's free faces can set its gap. The melt's height is fixed by an assumed volume for each oxide, which the added thickness mostly repeats.", "note": "This is one small glass. Its step scatters from glass to glass by 0.6 to 1.2 V, depending on the layer, so only the mean of many is a prediction. A state's shares are as the DFT code divides it among the atoms, and another division would give other shares.", "zero_of_the_shifts": "The blank only adds HfO₂ to HfO₂, which should shift nothing, yet its vacuum step lies 0.26 ± 0.05 V from that of the stack with no layer, for an unknown cause. So the zero of these shifts is unsure by about that much, and those from the blank were mostly more negative than the measured ones.", "threshold_shift_of_all_cells_V": {"mean": 0.137, "standard_error": 0.077, "cells": 126, "mean_from_the_stack_with_no_layer": 0.397}, "r2SCAN": {"vacuum_step_hafnia_less_silica_eV": -0.619, "slab_gap_eV": 3.355, "highest_filled_state_shares": {"O": 0.95, "Si": 0.0, "Hf": 0.05, "Al": 0.0, "Zr": 0.0}, "lowest_empty_state_shares": {"O": 0.31, "Si": 0.02, "Hf": 0.03, "Al": 0.02, "Zr": 0.62}, "threshold_shift_V": -0.974, "largest_force_left_eV_per_angstrom": 0.05, "dopants": {"Al": {"effective_coordination_number": 4.07, "oxygen_bond_angstrom": 1.801, "share_of_its_oxygens_on_Si": 0.17, "share_of_its_oxygens_on_Hf": 0.83}, "Zr": {"effective_coordination_number": 4.67, "oxygen_bond_angstrom": 2.043, "share_of_its_oxygens_on_Si": 0.27, "share_of_its_oxygens_on_Hf": 0.73}}, "Si_O_Si_bridges": 44, "oxygens_on_one_Si": 8, "O_O_bonds": 0}, "structure_from_the_learned_potentials": {"cell_angstrom": [10.5, 10.5, 29.0], "elements": "O O O Si O O Si O O Si Si Si O O Si Si O Si O Si O Si Si Si O O Si O Si O O O Si Si O O Si O O Si O O Si O O O O O O O O O O Si O Si Si O O Si O O O O O O O O Si O O O O O O O Hf Hf Hf Hf Hf Hf O Hf O Hf O O O O Hf O Hf O O O Hf O O Hf O O O O O O Hf Hf O O O O Hf Hf O O O O O O O O O O Hf O O O O O Hf Hf Hf Hf O Hf O Hf O O O O O Hf O Al O Al O O O Zr Al O Zr O O O O Al O O Al O Al", "tags": "100100001000001110111101111100100010100001000010111100110001100001110101211222212111111212221122221122111111212121212111212221212211222212121221111111111111111111111", "positions_angstrom": [[1.21, 10.357, 13.362], [1.394, 6.51, 7.664], [8.62, 4.161, 5.406], [0.753, 6.529, 11.174], [8.257, 10.079, 8.946], [5.277, 7.773, 5.878], [3.845, 8.242, 6.446], [9.301, 0.424, 6.845], [4.646, 8.312, 10.412], [4.896, 7.31, 9.157], [1.675, 0.043, 9.032], [8.517, 4.153, 8.534], [9.757, 8.275, 7.578], [2.667, 0.768, 7.995], [8.287, 10.199, 10.591], [7.224, 3.999, 10.86], [5.326, 2.239, 12.779], [6.628, 7.547, 6.732], [4.596, 5.846, 9.842], [2.302, 10.498, 12.195], [4.178, 1.923, 10.2], [7.201, 8.728, 13.04], [4.367, 3.67, 6.449], [3.618, 7.861, 11.603], [9.776, 10.188, 11.358], [0.477, 4.908, 11.039], [10.183, 3.804, 11.918], [0.254, 6.785, 12.75], [2.022, 5.938, 6.281], [6.277, 7.185, 8.299], [7.349, 9.185, 11.455], [3.202, 4.806, 6.315], [3.911, 0.792, 6.984], [8.727, 9.536, 7.496], [6.432, 2.945, 9.878], [3.847, 7.892, 8.05], [9.46, 1.186, 12.018], [3.892, 2.138, 6.026], [4.679, 3.568, 8.038], [0.535, 7.675, 8.384], [0.061, 2.708, 6.575], [8.484, 3.924, 11.968], [7.195, 4.681, 6.077], [7.486, 8.92, 6.664], [1.434, 8.998, 8.628], [0.747, 5.16, 5.564], [8.338, 9.343, 14.064], [3.81, 9.864, 6.204], [0.01, 7.161, 9.87], [8.037, 1.239, 11.136], [5.754, 9.044, 13.676], [3.026, 1.438, 12.481], [7.202, 4.192, 7.615], [10.064, 4.243, 6.226], [7.508, 7.103, 13.014], [4.648, 5.317, 11.399], [5.148, 2.332, 8.967], [7.341, 6.294, 6.016], [0.371, 0.977, 8.831], [4.1, 2.424, 11.744], [2.016, 0.022, 10.604], [2.702, 7.331, 5.692], [9.688, 4.899, 7.677], [8.979, 2.593, 8.651], [5.714, 4.137, 5.599], [2.245, 7.135, 11.06], [3.698, 4.023, 11.651], [8.123, 4.929, 9.859], [9.943, 1.676, 7.699], [4.304, 6.585, 12.371], [5.21, 1.019, 7.98], [3.256, 9.174, 12.435], [9.983, 0.874, 23.594], [8.742, 7.483, 17.56], [6.439, 4.505, 19.901], [1.234, 3.267, 21.578], [2.986, 4.684, 22.059], [1.234, 2.022, 23.166], [8.24, 7.266, 23.169], [7.083, 3.723, 16.528], [6.486, 4.686, 22.058], [8.149, 3.364, 19.458], [6.61, 9.823, 20.012], [8.348, 8.718, 19.453], [1.038, 4.855, 17.992], [10.134, 1.445, 17.118], [6.141, 5.426, 17.272], [8.245, 8.516, 21.586], [1.664, 5.659, 15.472], [1.235, 5.795, 21.778], [9.986, 9.931, 22.072], [1.237, 8.516, 21.585], [9.979, 6.06, 18.484], [10.172, 9.682, 19.845], [9.99, 8.563, 23.548], [2.985, 8.565, 23.542], [8.235, 2.02, 23.164], [2.983, 3.317, 23.534], [5.322, 9.945, 17.76], [4.669, 5.154, 18.954], [9.984, 3.316, 23.539], [4.734, 0.546, 21.775], [6.555, 7.568, 18.971], [9.782, 2.152, 18.987], [3.944, 6.968, 18.945], [1.607, 2.242, 17.813], [4.868, 8.813, 19.371], [4.65, 1.736, 14.612], [4.737, 5.799, 21.77], [8.285, 10.196, 17.519], [6.483, 3.316, 23.53], [3.0, 4.322, 19.882], [2.983, 9.933, 22.068], [5.119, 9.25, 15.592], [2.99, 6.122, 23.587], [3.007, 2.731, 14.972], [8.237, 0.543, 21.779], [9.975, 4.504, 19.984], [6.903, 2.269, 18.16], [3.44, 10.445, 15.168], [2.985, 0.876, 23.59], [8.16, 4.375, 14.889], [1.233, 0.544, 21.781], [4.732, 3.273, 21.575], [6.485, 9.934, 22.067], [1.182, 7.567, 18.348], [6.487, 6.123, 23.586], [6.056, 0.605, 15.709], [8.241, 3.267, 21.577], [8.238, 5.796, 21.775], [8.868, 8.899, 15.89], [1.185, 3.413, 19.403], [4.734, 2.022, 23.16], [4.738, 7.269, 23.165], [9.986, 6.121, 23.591], [9.987, 4.682, 22.063], [9.544, 7.156, 19.972], [1.237, 7.268, 23.17], [5.52, 3.175, 15.607], [6.488, 8.565, 23.539], [2.891, 9.457, 19.852], [4.736, 8.521, 21.583], [6.483, 0.876, 23.588], [2.604, 6.786, 17.049], [10.307, 4.17, 13.501], [1.694, 9.925, 15.004], [0.27, 2.824, 15.743], [9.371, 2.913, 14.649], [1.696, 8.182, 15.284], [9.216, 1.581, 13.536], [0.033, 2.315, 11.449], [2.037, 3.726, 16.261], [1.225, 8.73, 19.744], [4.114, 7.787, 16.439], [8.778, 5.814, 13.653], [9.638, 7.008, 15.052], [8.499, 2.156, 16.138], [3.518, 4.912, 17.279], [0.17, 10.239, 16.073], [0.859, 6.903, 14.494], [6.169, 4.854, 11.712], [6.9, 8.142, 16.043], [6.686, 0.608, 17.413], [8.537, 4.624, 17.92], [6.94, 6.979, 17.376]]}, "structure_after_r2SCAN": {"cell_angstrom": [10.5, 10.5, 29.0], "elements": "O O O Si O O Si O O Si Si Si O O Si Si O Si O Si O Si Si Si O O Si O Si O O O Si Si O O Si O O Si O O Si O O O O O O O O O O Si O Si Si O O Si O O O O O O O O Si O O O O O O O Hf Hf Hf Hf Hf Hf O Hf O Hf O O O O Hf O Hf O O O Hf O O Hf O O O O O O Hf Hf O O O O Hf Hf O O O O O O O O O O Hf O O O O O Hf Hf Hf Hf O Hf O Hf O O O O O Hf O Al O Al O O O Zr Al O Zr O O O O Al O O Al O Al", "tags": "100100001000001110111101111100100010100001000010111100110001100001110101211222212111111212221122221122111111212121212111212221212211222212121221111111111111111111111", "positions_angstrom": [[1.187, 10.389, 13.298], [1.394, 6.51, 7.664], [8.62, 4.161, 5.406], [0.763, 6.473, 11.103], [8.257, 10.079, 8.946], [5.277, 7.773, 5.878], [3.845, 8.242, 6.446], [9.301, 0.424, 6.845], [4.64, 8.3, 10.416], [4.896, 7.31, 9.157], [1.675, 0.043, 9.032], [8.517, 4.153, 8.534], [9.757, 8.275, 7.578], [2.667, 0.768, 7.995], [8.296, 10.163, 10.574], [7.212, 3.966, 10.834], [5.382, 2.251, 12.671], [6.628, 7.547, 6.732], [4.604, 5.838, 9.829], [2.314, 10.466, 12.17], [4.145, 1.924, 10.159], [7.175, 8.66, 12.921], [4.367, 3.67, 6.449], [3.602, 7.808, 11.581], [9.791, 10.13, 11.315], [0.464, 4.858, 10.953], [10.184, 3.751, 11.846], [0.252, 6.758, 12.653], [2.022, 5.938, 6.281], [6.277, 7.185, 8.299], [7.339, 9.114, 11.344], [3.202, 4.806, 6.315], [3.911, 0.792, 6.984], [8.727, 9.536, 7.496], [6.441, 2.9, 9.859], [3.847, 7.892, 8.05], [9.494, 1.126, 11.985], [3.892, 2.138, 6.026], [4.679, 3.568, 8.038], [0.535, 7.675, 8.384], [0.061, 2.708, 6.575], [8.488, 3.835, 11.888], [7.195, 4.681, 6.077], [7.486, 8.92, 6.664], [1.434, 8.998, 8.628], [0.747, 5.16, 5.564], [8.323, 9.293, 13.911], [3.81, 9.864, 6.204], [-0.007, 7.139, 9.84], [8.053, 1.188, 11.132], [5.719, 9.001, 13.512], [3.121, 1.361, 12.463], [7.202, 4.192, 7.615], [10.064, 4.243, 6.226], [7.468, 7.037, 12.894], [4.641, 5.288, 11.38], [5.148, 2.332, 8.967], [7.341, 6.294, 6.016], [0.371, 0.977, 8.831], [4.113, 2.413, 11.698], [2.039, 0.026, 10.588], [2.702, 7.331, 5.692], [9.688, 4.899, 7.677], [8.979, 2.593, 8.651], [5.714, 4.137, 5.599], [2.262, 7.057, 10.982], [3.677, 4.002, 11.618], [8.082, 4.937, 9.84], [9.943, 1.676, 7.699], [4.289, 6.544, 12.359], [5.21, 1.019, 7.98], [3.183, 9.094, 12.422], [9.965, 0.881, 23.376], [8.711, 7.466, 17.378], [6.436, 4.509, 19.694], [1.215, 3.274, 21.36], [2.968, 4.692, 21.842], [1.215, 2.029, 22.948], [8.221, 7.274, 22.951], [7.047, 3.703, 16.367], [6.467, 4.693, 21.841], [8.133, 3.364, 19.261], [6.591, 9.821, 19.795], [8.325, 8.712, 19.252], [1.031, 4.851, 17.792], [10.142, 1.428, 16.987], [6.116, 5.414, 17.08], [8.227, 8.523, 21.369], [1.688, 5.627, 15.293], [1.217, 5.802, 21.561], [9.968, 9.938, 21.854], [1.219, 8.524, 21.368], [9.963, 6.05, 18.294], [10.155, 9.687, 19.613], [9.971, 8.57, 23.331], [2.967, 8.572, 23.324], [8.216, 2.027, 22.946], [2.965, 3.324, 23.317], [5.299, 9.928, 17.561], [4.654, 5.144, 18.776], [9.966, 3.323, 23.322], [4.716, 0.554, 21.558], [6.519, 7.554, 18.779], [9.768, 2.158, 18.816], [3.909, 6.952, 18.75], [1.618, 2.221, 17.655], [4.839, 8.804, 19.174], [4.641, 1.692, 14.473], [4.718, 5.806, 21.553], [8.256, 10.179, 17.35], [6.464, 3.323, 23.312], [2.974, 4.339, 19.684], [2.965, 9.94, 21.85], [5.102, 9.21, 15.442], [2.972, 6.129, 23.37], [2.992, 2.7, 14.792], [8.219, 0.55, 21.562], [9.96, 4.511, 19.774], [6.868, 2.252, 17.987], [3.417, 10.411, 15.062], [2.966, 0.884, 23.373], [8.136, 4.346, 14.74], [1.214, 0.552, 21.563], [4.714, 3.28, 21.358], [6.466, 9.941, 21.85], [1.165, 7.557, 18.152], [6.468, 6.13, 23.369], [6.068, 0.563, 15.524], [8.222, 3.274, 21.36], [8.219, 5.803, 21.558], [8.852, 8.887, 15.748], [1.176, 3.416, 19.209], [4.715, 2.029, 22.942], [4.72, 7.276, 22.948], [9.967, 6.128, 23.374], [9.968, 4.689, 21.846], [9.546, 7.159, 19.774], [1.218, 7.275, 22.952], [5.477, 3.132, 15.477], [6.469, 8.572, 23.322], [2.861, 9.458, 19.627], [4.718, 8.528, 21.366], [6.464, 0.883, 23.37], [2.605, 6.753, 16.889], [10.307, 4.151, 13.414], [1.675, 9.902, 14.923], [0.261, 2.819, 15.627], [9.356, 2.901, 14.559], [1.686, 8.157, 15.164], [9.249, 1.533, 13.494], [0.062, 2.259, 11.404], [2.048, 3.705, 16.087], [1.198, 8.728, 19.529], [4.127, 7.721, 16.254], [8.778, 5.8, 13.553], [9.643, 6.98, 14.936], [8.49, 2.14, 16.015], [3.518, 4.876, 17.102], [0.164, 10.202, 15.963], [0.86, 6.878, 14.377], [6.158, 4.814, 11.691], [6.888, 8.125, 15.87], [6.667, 0.596, 17.232], [8.511, 4.628, 17.724], [6.914, 6.957, 17.193]]}, "run_times": ["melt and quench of 2 cells with the learned potential PET-MAD, 64 runs (165 atoms): 2,112 to 6,407 s each on 4 vCPUs (AMD EPYC, Intel Xeon).", "r²SCAN relaxation, 128 runs (165 atoms): 99 to 1,020 s each on 16 vCPUs (AMD EPYC, Intel Xeon).", "HSE06 single point, 3 runs (165 atoms): 383 to 416 s each on 16 vCPUs (AMD EPYC)."]}